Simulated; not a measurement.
{"formula": "Cu2InGaSe4", "space_group": "I-42m", "property": "surface energy and band edges", "of": {"face": "(0 0 1)", "termination": "half a plane of Cu, with 2 Se at 1.32 Å beneath it as cut"}, "method": {"name": "r²SCAN on a slab, with HSE06 for the band edges that are marked so", "program": "dft", "known_error": "In our tests on ten faces, ionisation energies were on average 0.4 eV off in HSE06 and 0.8 in r²SCAN, and up to 1.1 and 1.7 too low (MgO), and seven faces' affinities 0.3 and 0.4 eV off on average, and up to 0.9 and 1.2; the surface energy is untested."}, "notes": ["The cut leaves half of one plane on each side, and a face that ends in a whole plane can have very different values.", "The cut breaks 12.3 Cu–Se (2.41 Å) bonds per nm², for the two new faces together.", "The slab is bare and stoichiometric. A learned potential (PET-OMat) chose its cut and starting positions, from which r²SCAN relaxed it, with its middle held. A reconstruction may have been missed.", "The remaining notes are on the crystal's structure and ground state.", "r²SCAN puts Cu's and Ag's filled d levels too high, so such a compound's gap is typically 0.6 to 1.1 eV too narrow, and can close."], "caution": "Some of these results are doubtful; see the notes after them.", "structure": {"cell": {"a": 5.708, "c": 11.356}, "sites": [["Cu", "4d", 0, 0.5, 0.25], ["In", "2a", 0, 0, 0], ["Ga", "2b", 0, 0, 0.5], ["Se", "8i", 0.2359, 0.2359, 0.3658]], "relaxed_in": "r²SCAN", "starting_structure": "a calculated one from the Alexandria database", "slab": {"atoms": 32, "thickness_A": 22.7, "surface_cell": {"a": 5.71, "b": 5.71, "gamma": 90.0}}}, "values": {"surface_energy_J_per_m2": 0.31, "ionisation_energy_eV": 4.73, "electron_affinity_eV": 4.61, "ionisation_energy_hse06_eV": 5.23, "electron_affinity_hse06_eV": 4.4, "gap_at_face_eV": 0.11, "tensile_surface_stress_averaged_over_directions_N_per_m": 0.1, "outer_atoms_move_out_from_slab_middle_A": {"Cu": -1.15}}, "ground_state": {"method": "r²SCAN", "program": "dft", "energy_above_hull_meV_per_atom": 5, "magnetic_order": "none"}, "notes_on_the_results": {"notes": ["Relaxing moves Cu atoms by up to 1.1 Å, so the values are of a face that has rearranged, and may no longer end as it was cut."]}, "run_times": {"this_property": ["The learned potential PET-OMat, first guess at the structure, which DFT may not use (8 atoms): 7 s on 4 vCPUs (Intel Xeon).", "The learned potential PET-OMat, screening and relaxations of candidate slabs, 3 runs (at most 128 atoms): from 61 s (1 face) to 4.8 min (13 faces) on 16 vCPUs, summing to 7.6 min.", "r²SCAN relaxation in a fixed cell, 6 runs (cell with vacuum): from 16 s (32 atoms, 16 k-points, 2 steps) to 3.7 min (64 atoms, 6 k-points, 7 steps) on 16 vCPUs, summing to 8.9 min.", "r²SCAN single point, 7 runs: from 16 s (24 atoms, 9 k-points, cell with vacuum) to 7.7 min (8 atoms, 1,260 k-points) on 4 vCPUs, summing to 12 min.", "r²SCAN single point, 10 runs: from 12 s (16 atoms, 99 k-points) to 2.8 min (96 atoms, 9 k-points, cell with vacuum) on 16 vCPUs, summing to 12 min.", "r²SCAN single point with band energies, 3 runs (cell with vacuum): from 34 s (32 atoms, 25 k-points, bands at 28 k-points) to 4.3 min (96 atoms, 9 k-points, bands at 14 k-points) on 16 vCPUs (AMD EPYC), summing to 7.9 min.", "r²SCAN single point with band energies, 2 runs (8 atoms, bands at 1 k-point): 12 s (5×5×5 k-mesh) and 20 s (75 k-points) on 4 vCPUs (Intel Xeon).", "HSE06 single point with band energies (8 atoms, 75 k-points, bands at 1 k-point): 17 s on 16 vCPUs (AMD EPYC).", "HSE06 single point (8 atoms, 75 k-points): 31 s on 16 vCPUs (AMD EPYC).", "HSE06 single point with band energies (8 atoms, 75 k-points, bands at 3 k-points): 27 s on 16 vCPUs (AMD EPYC).", "HSE06 single point, 3 runs (cell with vacuum): from 79 s (24 atoms, 9 k-points) to 3.6 min (64 atoms, 4 k-points) on 16 vCPUs, summing to 6.6 min.", "Together these used 13 vCPU-hours.", "These runs were for 4 cuts of its faces together."]}}